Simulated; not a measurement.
{"formula": "La5Ag2N2", "space_group": "Ima2", "property": "orbital make-up of the electronic states", "method": {"name": "r²SCAN+rVV10, with Löwdin's projections of the states", "program": "our DFT code", "known_error": "In our tests on 61 crystals, our DFT code and VASP agreed within 0.05 eV on a centre and 1 point on a share nine times in ten, but another choice of orbitals often changes a share by 10 to 60% of itself, and typically moves a centre by 0.1 eV, or by 0.3 for an early metal's d and 0.7 for a metal's p."}, "notes": ["Our DFT code projects the states on free atoms' orbitals, made orthogonal by Löwdin's method, and our own script averages over energy, so counts and shares are approximate.", "A shell's centre is the mean energy of the middle 80% of its filled states, over all its element's atoms, and its marks are the means around their 10% and 90% points. Its count includes its share of the bonds, so a formally empty shell has one too.", "What a shell has below the lowest energy that is counted, as in the 2s bands of N, O and F, is left out, so its count can be short.", "Energies are from the Fermi level, and states are counted down to −12 eV. A shell may have gaps between its marks, so its centre is a mean and needn't be a level. Weight in a distant band can pull a mark far out, and the centre too.", "Densities of states are of both spins, and are converged to about 5%, except beside narrow peaks and in dips. Those at the Fermi level are averaged over about 0.1 eV, so beside a steep edge they take in its tail.", "The rest of the states lies in shells that aren't named, such as most elements' outer s, or in no orbital, as between the atoms. Most metals' empty p shells aren't projected on, so their neighbours' counts and shares take in part of that weight.", "The d shell of La is wide enough to take in part of the neighbours' states, so its weight in the filled states and at the Fermi level can be too high.", "The f shell of La is empty in the free atom, so its count is mixed in from other states, and its weight in the filled states and at the Fermi level depends much on the projection."], "structure": {"cell": {"a": 18.77, "b": 7.291, "c": 7.125}, "sites": [["La", "4b", 0.25, 0.1426, 0], ["La", "8c", 0.0151, 0.2425, 0.1203], ["La", "8c", 0.141, 0.5649, 0.9005], ["Ag", "8c", 0.1066, 0.5149, 0.3599], ["N", "4a", 0, 0, 0.3773], ["N", "4b", 0.25, 0.0699, 0.3327]], "relaxed_in": "r²SCAN+rVV10", "starting_structure": "a calculated one from the Alexandria database"}, "values": {"filled_shells": {"La 5d": {"electrons_per_atom": 1.9, "centre_eV": -1.84, "lower_mark_eV": -4.1, "upper_mark_eV": -0.2}, "La 4f": {"electrons_per_atom": 0.2, "centre_eV": -2.11, "lower_mark_eV": -4.1, "upper_mark_eV": -0.3}, "Ag 4d": {"electrons_per_atom": 9.7, "centre_eV": -5.14, "lower_mark_eV": -5.3, "upper_mark_eV": -5.0}, "N 2p": {"electrons_per_atom": 3.9, "centre_eV": -2.89, "lower_mark_eV": -3.7, "upper_mark_eV": -1.9}}, "states_at_the_fermi_level_per_eV_per_atom": 0.73, "mean_states_per_eV_per_atom_in_ranges_from_the_fermi_level": {"−1.5 to 0 eV": 0.52, "−0.3 to 0 eV": 0.74, "0 to 0.3 eV": 0.7, "0 to 1.5 eV": 0.81}, "shares_at_the_fermi_level_percent": {"La 5d": 71, "La 4f": 5, "N 2p": 2, "Ag 4d": 2, "the rest": 20}, "states_at_the_fermi_level_per_eV_per_atom_of_its_element": {"La 5d": 0.93, "La 4f": 0.069, "Ag 4d": 0.064, "N 2p": 0.071}}, "ground_state": {"method": "r²SCAN+rVV10", "program": "our DFT code", "energy_above_hull_meV_per_atom": 70, "magnetic_order": "none"}, "notes_on_the_results": {"notes": ["Within 1.5 eV of the Fermi level the density of states, per eV and atom and averaged over about 0.1 eV, is highest (1.05) at the upper end of that range. Within 1.5 eV of the Fermi level it is lowest (0.055) at the lower end of that range."]}, "run_times": {"this_property": ["Our DFT code, r²SCAN+rVV10 single point with density of states (18 atoms, 6×6×6 k-mesh, 10×10×10 k-mesh for the density of states): 3.2 min on 16 vCPUs (AMD EPYC)."]}}